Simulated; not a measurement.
{"formula": "Ca2AuGe", "space_group": "P4/mmm", "property": "relaxed structure and formation energy", "method": {"name": "r²SCAN", "program": "dft", "known_error": "On alloys and other crystals with few anions or none in our tests, it missed measured formation enthalpies by 0.05 eV per atom and volumes by 1.5% on average. Its competing phases and elements may have used any of our builds. Put on one zero, their energies agreed within 0.13 meV per atom in nine of ten, but about one magnetic run in fifty ended in another state."}, "notes": ["A learned potential took the relaxation's first steps, and DFT finished it. No distortion of lower symmetry was looked for, except any that an order of spins or orbitals brings, so the crystal may be unstable against one.", "The values with spin–orbit coupling rest on a further run, with no atom moved. All the others leave it out.", "The hull is built from a list of measured and predicted phases of these elements, in the same method. Most of those were relaxed by a learned potential and then loosely by DFT, which in a few left the potential's cell as it was.", "In our tests the cohesive energies of 22 transition metals missed by 0.4 eV per atom on average, and a compound carries its elements' errors in proportion.", "The states at the Fermi level are averaged over about 0.1 eV.", "The formation energy is relative to fcc Ca, fcc Au and diamond Ge.", "Our list of phases has no other structure of this formula, so none was compared."], "structure": {"cell": {"a": 5.224, "c": 3.452}, "sites": [["Ca", "2e", 0, 0.5, 0.5], ["Au", "1a", 0, 0, 0], ["Ge", "1c", 0.5, 0.5, 0]], "relaxed_in": "r²SCAN", "before_relaxation": {"source": "a calculated one from the Alexandria database", "space_group": "P4/mmm", "cell": {"a": 5.237, "c": 3.519}, "sites": [["Ca", "2e", 0, 0.5, 0.5], ["Au", "1a", 0, 0, 0], ["Ge", "1c", 0.5, 0.5, 0]]}}, "values": {"formation_energy_eV_per_atom": -0.726, "energy_above_hull_meV_per_atom": 78, "cohesive_energy_eV_per_atom": 3.59, "band_gap_eV": 0.0, "states_at_fermi_level_per_eV_per_atom": 0.37, "unenhanced_sommerfeld_coefficient_mJ_per_K2_per_mol_of_atoms": 0.88, "density_g_per_cm3": 6.17, "volume_Å3_per_atom": 23.55, "magnetic_order": "none", "formation_energy_with_spin_orbit_eV_per_atom": -0.721, "band_gap_with_spin_orbit_eV": 0.0, "states_at_fermi_level_with_spin_orbit_per_eV_per_atom": 0.35, "dimensions_of_bonding": 3, "is_polar": false, "nearest_neighbours_Å": {"Ca–Au": 3.13, "Ca–Ge": 3.13}, "neighbours": {"Ca": "4 Au at 3.13 Å, 4 Ge at 3.13 Å and 6 Ca (2 at 3.45 and 4 at 3.69 Å)", "Au": "8 Ca at 3.13 Å and 2 Au at 3.45 Å", "Ge": "8 Ca at 3.13 Å"}, "shortest_distances_of_other_pairs_Å": {"Ge–Ge": 3.45, "Au–Ge": 3.69}, "lowest_mixture_of_other_formulas": [{"formula": "CaGe", "space_group": "Cmcm", "share_of_atoms": 0.5, "formation_energy_eV_per_atom": -0.757, "structure_is_from": "the Materials Project"}, {"formula": "CaAu", "space_group": "P2_1/m", "share_of_atoms": 0.5, "formation_energy_eV_per_atom": -0.853, "structure_is_by_analogy": true}], "energy_above_that_mixture_meV_per_atom": 78}, "notes_on_the_results": {"notes": ["No lower state came from starting with parallel or opposed spins."]}, "run_times": {"relaxation_and_ground_state": ["The learned potential PET-MAD, first guess at the structure, which DFT may not use (4 atoms): 12 s on 4 vCPUs (AMD EPYC).", "r²SCAN single point, 9 runs: from 5 s (4 atoms, 384 k-points, light settings) to 30 s (8 atoms, 160 k-points, spin-polarised, light settings) on 4 vCPUs (Intel Xeon), summing to 1.9 min.", "r²SCAN relaxation (4 atoms, 384 k-points, 4 steps): 13 s on 4 vCPUs (Intel Xeon).", "r²SCAN relaxation (4 atoms, 2,106 k-points, 4 steps): 10 s on 16 vCPUs (AMD EPYC).", "r²SCAN single point with band energies (4 atoms, 448 k-points, bands at 228 k-points): 14 s on 4 vCPUs (Intel Xeon).", "r²SCAN single point with density of states (4 atoms, 1,458 k-points): 20 s on 4 vCPUs (Intel Xeon).", "r²SCAN+SOC single point with density of states (4 atoms, 1,458 k-points): 10 s on 16 vCPUs (AMD EPYC).", "Together these used 17 vCPU-minutes."]}}